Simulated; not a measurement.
{"formula": "KGdThTe6", "space_group": "Amm2", "property": "magnetic ground state among collinear orders", "method": {"name": "r²SCAN+rVV10", "program": "dft", "known_error": "On compounds whose moments are Gd's in our tests, it told rightly whether a magnet has a net moment or is an antiferromagnet in 74 of 88, and gave a net moment to 14 of the 68 antiferromagnets. Its competing phases and elements may have used any of our builds. Put on one zero, their energies agreed within 0.13 meV per atom in nine of ten, but about one magnetic run in fifty ended in another state."}, "notes": ["The moments are spins alone, and a site's is that within a sphere whose radius is about 0.4 of its atom's shortest bond.", "The values with spin–orbit coupling rest on a further run, with no atom moved and the spins started along c. All the others leave it out."], "caution": "Some of these results are doubtful; see the notes after them.", "structure": {"cell": {"a": 6.201, "b": 4.425, "c": 23.496}, "sites": [["K", "2a", 0, 0, 0], ["Gd", "2a", 0, 0, 0.1841], ["Th", "2b", 0.5, 0, 0.8192], ["Te", "2a", 0, 0, 0.7799], ["Te", "2b", 0.5, 0, 0.2257], ["Te", "4c", 0.2247, 0, 0.6048], ["Te", "4c", 0.2758, 0, 0.4015]], "relaxed_in": "r²SCAN+rVV10", "starting_structure": "a calculated one, made by putting other elements into a structure from the Materials Project or the Crystallography Open Database and relaxing it with the learned potential PET-OMat"}, "values": {"magnetic_order": "ferromagnetic", "kind_of_order_is_decided_in_this_method": false, "net_moment_μB_per_formula_unit": 7.0, "magnetisation_T": 0.25, "site_moments_μB": {"Gd": 7.05}, "with_spin_orbit": {"sizes_of_spin_moments_μB": {"Gd": 7.03}, "net_spin_moment_μB_per_formula_unit": 7.0}, "without_it_on_the_same_k_points": {"sizes_of_spin_moments_μB": {"Gd": 7.05}, "net_spin_moment_μB_per_formula_unit": 7.0}, "list_of_orders": [{"order": "spins opposed in none of the Gd–Gd pairs at 4.41 Å, none at 6.16 Å and all at 12.03 Å", "energy_meV_per_magnetic_atom": -0.2}, {"order": "parallel spins", "energy_meV_per_magnetic_atom": 0}, {"order": "spins opposed in all of the Gd–Gd pairs at 4.41 Å, none at 6.16 Å and half at 12.03 Å", "energy_meV_per_magnetic_atom": 1.2}, {"order": "spins opposed in all of the Gd–Gd pairs at 4.41 Å, all at 6.16 Å and half at 12.03 Å", "energy_meV_per_magnetic_atom": 1.4}]}, "ground_state": {"method": "r²SCAN+rVV10", "program": "dft", "energy_above_hull_meV_per_atom": 37}, "notes_on_the_results": {"notes": ["By their coarse meshes of k-points, the list's energies can be several meV off.", "The magnetic order is undecided, since the lowest states are too close to rank with confidence. One of them has opposed spins and no net moment, and the values are for another. The pairs that Te bridges at over 140° are Gd–Te–Gd at 6.20 Å (145°).", "This is the lowest state found from six collinear starts. The list's distances and energies, per Gd, are from rougher runs with fewer k-points, on the structure relaxed from parallel spins. With the two compared states relaxed and with the full k-points, the best other state lies within 0.1 meV per Gd of it. The list leaves out further states, from +1.6 up.", "In r²SCAN+rVV10, a gap as narrow as this crystal's is often half the real one, or less."]}}